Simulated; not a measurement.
{"formula": "Co", "space_group": "P6_3/mmc", "property": "the elastic constants, and the bulk, shear and Young's moduli", "method": {"name": "small strains, starting from the crystal as relaxed in optB88-vdW", "program": "VASP 6.6.1", "run_in": "optB88-vdW", "as_run": ["VASP strained the relaxed crystal, in optB88-vdW."], "in_general": "The cell is strained slightly along each independent direction, its atoms are relaxed, and the elastic constants are read from the stresses, in the ground state's own method and magnetic order. The moduli are Hill's means for a dense polycrystal at 0 K. They say how a perfect crystal gives at first, and nothing of when it yields or breaks. Our DFT code, VASP or ABINIT gives the forces and stresses, and our own scripts fit the constants to them. Outside our DFT code they also relax the atoms, and they correct VASP's stress for its cutoff."}, "notes": ["VASP strained the relaxed crystal, in optB88-vdW."], "structure": {"cell": {"a": 2.488, "c": 4.018}, "sites": [["Co", "2c", "1/3", "2/3", 0.25]], "relaxed_in": "optB88-vdW", "starting_structure": "a measured one from the Crystallography Open Database"}, "values": {"bulk_modulus_in_GPa": 221, "shear_modulus_in_GPa": 105, "Young's_modulus_in_GPa": 272}, "notes_on_the_results": {"notes": ["Elastic constants in GPa (atoms relaxed under strains of about 2%, x along a and y in the plane of a and b): C₁₁ = 369, C₁₂ = 174, C₁₃ = 123, C₃₃ = 413, C₄₄ = 95.5.", "A polycrystal, by Hill's mean: bulk modulus 221 GPa, shear modulus 105 GPa, Young's modulus 272 GPa, Poisson's ratio 0.30."]}, "run_times": {"this_calculation": ["The learned potential PET-OMat, finite-difference Hessian to precondition DFT's relaxation, 5 runs (2 atoms): 1 to 7 s each on 4 vCPUs (AMD EPYC), summing to 17 s.", "VASP, optB88-vdW relaxation in a fixed cell for the elastic constants, 5 runs (2 atoms, 21,780 k-points, spin-polarised): from 2.4 min (1 step) to 69 min (3 steps) on 16 vCPUs (AMD EPYC), summing to 2.3 h.", "Together these used 37 vCPU-hours."]}}